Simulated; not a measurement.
{"formula": "Bi2TiO5", "space_group": "C2/c", "property": "large polarons", "method": {"name": "r²SCAN, by Fröhlich's model and Feynman's solution of it, from the band masses, the Born charges and the vibrations at Γ", "program": "dft", "known_error": "In our tests on six simple semiconductors and halides, the electrons' coupling lay within 20% of the value that follows from measurements in five (listed by Devreese, arXiv:cond-mat/0004497) and was half of it in CuCl (whose measured phonon we took from memory), and holes, edges of d or f bands and compounds of Pb, Bi or Po weren't tested."}, "notes": ["Spin–orbit coupling is left out. Where an edge is made of the levels of Bi, other than s levels, it can change that carrier's mass severalfold, and the other values change with the mass.", "Masses are in electron masses, at the polar phonons' energy from each band edge, and α is the Fröhlich coupling. The model leaves out short-range forces, which can trap a carrier whatever its α.", "Here k is in the reciprocal vectors of the cell that is given.", "The remaining notes are on the crystal's structure and ground state.", "With spin–orbit coupling a gap in r²SCAN is usually too narrow, so it needn't be nearer the real one than the gap without."], "caution": "The crystal's structure or ground state is in some doubt; see the notes after the results.", "structure": {"cell": {"a": 15.496, "b": 7.075, "c": 11.211, "beta": 122.57}, "sites": [["Bi", "8f", 0.0436, 0.2432, 0.4905], ["Bi", "8f", 0.1399, 0.1186, 0.845], ["Ti", "8f", 0.1855, 0.4034, 0.3132], ["O", "8f", 0.0255, 0.0943, 0.9123], ["O", "8f", 0.0891, 0.5156, 0.1498], ["O", "8f", 0.1258, 0.188, 0.3228], ["O", "8f", 0.1924, 0.1357, 0.6713], ["O", "8f", 0.2101, 0.4428, 0.9583]], "relaxed_in": "r²SCAN", "starting_structure": "a calculated one from the Alexandria database"}, "values": {"electron_frohlich_coupling": 3.09, "electron_polaron_binding_meV": 154, "electron_polaron_mass_m_e": 2.1, "hole_frohlich_coupling": 7.16, "hole_polaron_binding_meV": null, "hole_polaron_mass_m_e": null, "mean_longitudinal_polar_phonon_meV": 48}, "ground_state": {"method": "r²SCAN", "program": "dft", "energy_above_hull_meV_per_atom": 62, "magnetic_order": "none"}, "notes_on_the_results": {"notes": ["ε∞ is 5.01 and ε₀ is 35.0, and 1/ε∞ − 1/ε₀, as a mean over directions, is 0.170. The longitudinal polar modes that screen most lie between 18 and 101 meV. One mean stands for them only roughly.", "Electrons, at a point near k = (0.33, 0.33, 0.33): the conductivity mass is 1.1, and α uses ⟨√m⟩² = 1.0. Summed over the polar modes, α is 3.09, and with a mean phonon of 48 meV the length √(ħ/2mω) is 8.9 Å. The polaron is bound by 154 meV, and its mass is 2.1.", "Holes, at the zone-boundary point k = (0.5, 0.5, −0.5): the conductivity mass is 5.0, and α uses ⟨√m⟩² = 5.2. Summed over the polar modes, α is 7.16, and with a mean phonon of 47 meV the length √(ħ/2mω) is 3.9 Å. The polaron is bound by 393 meV, and its mass is 150. With the band's anisotropy, the coupling adds to the polaron's mass, to first order, as α = 9.06 would in a round band. By direction and band, the masses run from about 2.6 to 31 or more, so one mass stands for them only roughly. The polaron's binding and mass count as no value, since so strongly coupled a carrier may well trap itself and hop, which a large polaron's model doesn't describe.", "Each band within 0.12 eV of an edge is calculated out to 0.4 Å⁻¹ from it, and interpolated smoothly between the calculated directions. The conductivity mass is from the carriers' mean squared speed in those bands, by Boltzmann's weights. Their kT is set to two fifths of the phonons' energy, so that a parabolic band's current would be carried at that energy.", "For the coupling and the range of masses, a band is taken as a parabola in each direction, which understates α and the polaron's mass where it flattens further out. Where it doesn't reach the phonons' energy, the parabola is fitted where it comes nearest to that, and is rough. In the coupling, a split-off band counts by its Boltzmann factor at 300 K, or is left out if it's over 0.04 eV away and flat in some direction. A polaron's mass is the conductivity mass times the factor that Feynman's whole solution gives for the ellipsoid that best fits its band.", "The remaining notes are on the crystal's structure and ground state.", "Another structure of this formula, one from the Materials Project in space group Cmc2_1, lies 49 meV per atom below the crystal.", "The ground state's band edges weren't searched for again with spin–orbit coupling, so its gap with that may be too wide.", "Without spin–orbit coupling, a wide gap in r²SCAN of an oxide of Bi is typically within about 10% of the measured edge of absorption."]}, "run_times": {"this_property": ["r²SCAN DFPT Γ-point phonons, permittivity and Born charges with their ground state (32 atoms, 24 k-points, further k-points of its own for the field's response): 62 s on 16 vCPUs (AMD EPYC).", "r²SCAN DFPT Γ-point phonons with their ground state (32 atoms, 72 k-points): 1.9 min on 16 vCPUs (AMD EPYC).", "r²SCAN single point with band energies, 2 runs (32 atoms, 24 k-points): 61 s (bands at 189 k-points) and 1.9 min (bands at 393 k-points) on 16 vCPUs (Intel Xeon).", "r²SCAN single point with band energies (32 atoms, 24 k-points, bands at 1 k-point): 10 s on 4 vCPUs (AMD EPYC).", "Together these used 95 vCPU-minutes."]}}